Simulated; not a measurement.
{"formula": "SrNi2Sb2", "space_group": "I4/mmm", "property": "surface energy and work function", "of": {"face": "(1 0 1)", "termination": "half a plane of Sr, with Ni at 1.03 Å beneath it as cut"}, "method": {"name": "r²SCAN on a slab", "program": "dft", "known_error": "In our r²SCAN tests, work functions were 0.2 eV too low on average and up to 0.7 (37 faces of 16 crystals), and five elements' mean surface energies within 21% of measurement; compounds' are untested."}, "notes": ["The slab has no spin, so any moment that Ni would take up at the face is left out.", "The surface stress is rough: in our test on one face of a metal, it went from 0.8 to 1.9 N/m with the mesh and the thickness.", "The cut leaves half of one plane on each side, and a face that ends in a whole plane can have very different values.", "The cut breaks 15.4 Sr–Ni (3.50 Å), 15.4 Sr–Sb (3.49 Å) and 7.7 Ni–Sb (2.51 Å) bonds per nm², for the two new faces together.", "The slab is bare and stoichiometric. A learned potential (PET-OMat) chose its cut and starting positions, from which r²SCAN relaxed it, with its middle held. A reconstruction may have been missed, and no other thickness was tried.", "The values leave out spin–orbit coupling."], "structure": {"cell": {"a": 4.433, "c": 10.82}, "sites": [["Sr", "2a", 0, 0, 0], ["Ni", "4d", 0, 0.5, 0.25], ["Sb", "4e", 0, 0, 0.359]], "relaxed_in": "r²SCAN", "starting_structure": "a calculated one from the Materials Project", "slab": {"atoms": 40, "thickness_A": 16.4, "surface_cell": {"a": 6.25, "b": 8.85, "gamma": 110.6}}}, "values": {"surface_energy_J_per_m2": 0.81, "work_function_eV": 2.65, "tensile_surface_stress_averaged_over_directions_N_per_m": 0.9, "outer_atoms_move_out_from_slab_middle_A": {"Sr": -0.29}}, "ground_state": {"method": "r²SCAN", "program": "dft", "energy_above_hull_meV_per_atom": 12, "magnetic_order": "none"}, "notes_on_the_results": {"notes": ["Another cut of this face gives 0.8 J/m².", "The remaining notes are on the crystal's structure and ground state.", "The crystal lies 12 meV per atom above another structure of this formula, one from our own calculations in space group C2/m."]}, "run_times": {"this_property": ["The learned potential PET-OMat, first guess at the structure, which DFT may not use (5 atoms): 7 s on 4 vCPUs (AMD EPYC).", "The learned potential PET-OMat, screening and relaxations of candidate slabs, 3 runs (at most 112 atoms): from 55 s (1 face) to 3.2 min (12 faces) on 16 vCPUs, summing to 5.2 min.", "r²SCAN relaxation in a fixed cell, 4 runs (cell with vacuum): from 33 s (20 atoms, 81 k-points, 4 steps) to 81 s (40 atoms, 30 k-points, 5 steps) on 16 vCPUs (AMD EPYC), summing to 3.7 min.", "r²SCAN single point, 6 runs: from 38 s (20 atoms, 169 k-points, cell with vacuum) to 1.8 min (40 atoms, 63 k-points, cell with vacuum) on 16 vCPUs (AMD EPYC), summing to 6.5 min.", "r²SCAN single point, 2 runs (5 atoms): 59 s (2,704 k-points) and 91 s (2,184 k-points) on 4 vCPUs (AMD EPYC).", "Together these used 4.3 vCPU-hours.", "These runs were for 4 cuts of its faces together."]}}